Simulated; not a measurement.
{"formula": "K3Ag4F12", "space_group": "Im-3", "property": "plasma frequency and Fermi velocity", "method": {"name": "r²SCAN", "program": "The DFT code and BoltzTraP2 26.3.1", "known_error": "In our tests on 28 metals, its plasma frequencies missed the measured ones by 13% in the median and were mostly too high, most of all in the magnets Fe and FeSn, at 1.7 and 2.6 times the measured."}, "notes": ["BoltzTraP2 interpolated the bands from 14763 irreducible k-points. The sums over the Fermi surface are at 300 K, without spin–orbit coupling. The plasma frequency is Drude's, unscreened. All electrons are taken to have one mean free path λ, which isn't calculated. Correlations that make electrons heavier are left out."], "caution": "The crystal's structure or ground state is in some doubt; see the notes after the results.", "structure": {"cell": {"a": 8.51}, "sites": [["K", "6b", 0, 0.5, 0.5], ["Ag", "8c", 0.25, 0.25, 0.25], ["F", "24g", 0, 0.2537, 0.2669]], "relaxed_in": "r²SCAN", "starting_structure": "a calculated one from the Alexandria database"}, "values": {"plasma_frequency_eV": 3.54, "rms_fermi_velocity_1e5_m_per_s": 5.28, "resistivity_times_mean_free_path_1e-16_ohm_m2": 21.2}, "ground_state": {"method": "r²SCAN", "program": "dft", "energy_above_hull_meV_per_atom": 3, "magnetic_order": "none"}, "notes_on_the_results": {"notes": ["On their own k-mesh, these sums have 0.28 states per eV and atom at the Fermi level.", "The remaining notes are on the crystal's structure and ground state.", "By the formula's charges, there are holes on its Ag or its anions, which r²SCAN may spread too far. So the real crystal may have moments or a gap, as most other salts with such holes do in our calculations."]}, "run_times": {"this_property": ["r²SCAN single point with band energies, 40 runs (19 atoms, 6×6×6 k-mesh): from 13 s (bands at 320 k-points) to 67 s (bands at 820 k-points) on 16 vCPUs, summing to 25 min.", "BoltzTraP2, band interpolation and Boltzmann transport, 6 runs (19 atoms): from 3 s (5 bands, 45 irreducible k-points) to 38 s (5 bands, 1,956 irreducible k-points) on 4 vCPUs (AMD EPYC), summing to 59 s.", "BoltzTraP2, band interpolation and Boltzmann transport, 2 runs (19 atoms, 6 bands): 2.7 min (5,263 irreducible k-points) and 23 min (14,763 irreducible k-points) on 32 vCPUs (Intel Xeon).", "Together these used 21 vCPU-hours."]}}